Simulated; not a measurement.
{"material": "amorphous Y₂O₃", "defect": "W in place of Y", "method": "These results are calculated by density functional theory, in the hybrid HSE06 unless a key names another functional. The film is modelled by 6 periodic cells, with no surface, which were chosen from 12 for a low energy and a wide gap. First the learned potential PET-MAD-S 1.6 quenched them from the melt at about 600 K/ps, with springs to keep hot anions from pairing. r²SCAN then aged each by keeping whichever of over 100 local disturbances lowered it, and r²SCAN+rVV10 relaxed it to zero stress. Plain r²SCAN then relaxed its atoms once more. Each site is a random Y atom of a cell. The film only relaxes about the defect, and isn't melted or annealed with it, so an impurity that was there during growth may be bonded otherwise. Our plane-wave PAW DFT code relaxed each charge at fixed volume and spin, first in r²SCAN (500 eV) from distorted starts and from the neighbouring charges' structures, and then in HSE06 (450 eV) from the best of those, at the k-point (¼, ¼, ¼), with Γ too for the band edges. Spin–orbit coupling and zero-point motion are left out. Charged cells have Kumagai and Oba's correction, and vertical levels that of Gake et al., both in our own code, with the film's dielectric constants from perturbation theory in r²SCAN, at Γ in one to three of its cells.", "known_error": "In our tests, mostly on vacancies, H and main-group guests in oxides and nitrides, a site's thermodynamic level in HSE06 moved by 0.05 eV in VASP at the same structures (root mean square), by 0.2 in a cell four times as large, and by 0.2 with 60% more starts, which moved a mean of six sites by 0.1. Most hardly moved, and a few by 1 eV or more. Those starts moved HSE06's vertical levels by 0.4 eV, and formation energies in both HSE06 and r²SCAN by 0.2, apart from two sites in Si₃N₄. Where we compared them, HSE06's gaps of such cells lay from about 1.5 eV under measured ones (SiO₂ and AlN) to about 1 over (Nb₂O₅), so whether a level near an edge is in a real film's gap isn't settled.", "check_against_measurements": "In HSE06, eleven vertical levels in amorphous oxides were 0.9 eV from measured absorption, photoemission and detrapping energies (root mean square), which misses our bar of 0.6, though an absorption also has the attraction that these leave out. The error in a change was 1.2 eV, against 2.1 for predicting none. HSE06's thermodynamic levels in two silicate glasses failed against redox potentials in melts: under 80% of pairs were in order, and changes were worse than predicting none. A melt compensates each charge and these cells don't, and the errors follow the defect's charge, by about 1 eV for each unit.", "definitions": "A level is the Fermi level at which two relaxed charges are equal in energy, whatever barrier lies between them. A vertical level keeps the atoms of its first charge, and has no attraction between electron and hole. Each method's edges are its own highest filled and lowest empty levels of the same cell with nothing added. They can be tail states, and they and the film's own traps can lie on the miscoordinated atoms that a fast quench leaves. U is the level at which a charge gains an electron less that at which it loses one. It is given only at sites where every carrier is on or beside the defect, and the spin on the W changes in both steps with no bond between anions made or broken, so its mean needn't be the difference of the mean levels. A carrier counts as spread if under about half of it lies in a sphere of 15 atoms' volume. So small a cell can't hold a shallow, hydrogen-like state. A state with no unpaired electron is spin-restricted. Each method has its own state of each charge, which is the lowest that it found, except that one with a spread carrier has to be 0.7 eV lower to count, and one with a carrier trapped elsewhere 0.5 eV. Charges that weren't tried can be lower, as the film itself can trap further carriers. A bond is any contact within 0.45 Å of the covalent radii's sum that no third atom bridges at over 80°. Formation energies have the Fermi level at the method's own valence edge, and exchange atoms with bcc W and hcp Y. They leave out what the glass itself gained, where undoing the defect shows a gain. If the W held all the change, its formal valence would be the charge plus 3. An atom's spin or share is that in its Voronoi cell.", "charges_tried": ["+3", "+2", "+1", "0", "−1"], "site": "3 of 6", "place_angstrom": [0.92, 3.1, 4.39], "bonds_of_the_Y_that_was_there_in_r2scan": "O at 2.18, O at 2.22, O at 2.27, O at 2.32, O at 2.44, O at 2.47 Å", "the_host_cells_atoms_by_number_of_bonds_in_r2scan": {"O": {"3": 8, "4": 50, "5": 5}, "Y": {"5": 8, "6": 29, "7": 5}}, "structure_before_relaxing_made_from_the_r2scan_host": {"lattice_angstrom": [[11.461, 0.265, 0.094], [0.265, 11.883, 0.125], [0.094, 0.125, 11.383]], "positions_angstrom": {"O1": [6.71, 1.31, 3.44], "O2": [4.58, 6.41, 10.09], "O3": [4.72, 5.18, 1.33], "O4": [3.62, 2.58, 8.12], "O5": [1.41, 2.02, 0.9], "O6": [9.84, 6.15, 3.15], "O7": [6.94, 0.76, 10.71], "O8": [3.59, 11.79, 5.67], "O9": [6.37, 10.37, 5.08], "O10": [2.15, 11.18, 8.25], "O11": [0.48, 10.54, 5.51], "O12": [2.15, 4.86, 11.24], "O13": [4.15, 1.92, 2.2], "O14": [1.6, 4.61, 2.91], "O15": [4.21, 11.12, 2.87], "O16": [2.88, 2.6, 5.21], "O17": [5.67, 2.54, 5.7], "O18": [8.7, 9.06, 3.64], "O19": [7.42, 6.36, 9.62], "O20": [11.04, 9.71, 8.73], "O21": [11.28, 8.02, 6.42], "O22": [7.31, 3.06, 0.83], "O23": [10.63, 5.05, 0.71], "O24": [3.86, 7.91, 2.62], "O25": [1.41, 9.98, 10.68], "O26": [9.98, 2.4, 0.68], "O27": [8.78, 3.75, 6.61], "O28": [8.49, 0.6, 5.7], "O29": [8.32, 6.71, 6.5], "O30": [1.1, 4.23, 8.65], "O31": [-0.27, 1.74, 9.38], "O32": [0.36, 8.18, 3.08], "O33": [2.91, 9.12, 5.62], "O34": [4.68, 5.31, 4.42], "O35": [1.42, 7.47, 0.61], "O36": [7.16, 11.08, 1.8], "O37": [1.02, 0.93, 3.74], "O38": [6.87, 3.22, 9.31], "O39": [7.2, 8.75, 0.53], "O40": [5.21, 5.1, 7.82], "O41": [10.17, 2.69, 3.69], "O42": [10.24, 11.42, 3.48], "O43": [10.7, 6.84, 9.01], "O44": [4.76, 9.11, 8.6], "O45": [5.89, 11.78, 7.91], "O46": [9.0, 0.25, 9.08], "O47": [8.81, 9.64, 6.3], "O48": [10.35, 11.24, 0.39], "O49": [10.15, 7.96, 0.41], "O50": [6.57, 7.58, 3.22], "O51": [7.8, 4.4, 3.88], "O52": [0.31, 1.78, 6.39], "O53": [4.58, 9.03, 11.45], "O54": [4.51, 3.21, 10.85], "O55": [9.44, 4.22, 9.52], "O56": [1.48, 11.01, 1.97], "O57": [2.05, 7.65, 8.48], "O58": [11.37, 4.82, 5.98], "O59": [4.24, 12.1, 10.81], "O60": [2.87, 5.96, 6.44], "O61": [7.75, 5.72, 1.06], "O62": [5.25, 7.91, 6.1], "O63": [7.92, 9.5, 9.15], "Y64": [11.04, 1.03, 2.0], "Y65": [9.46, 8.31, 7.87], "Y66": [5.46, 9.4, 2.04], "Y67": [8.03, 11.24, 3.84], "Y68": [7.23, 8.31, 5.23], "Y69": [8.01, 11.31, 7.62], "Y70": [7.66, 2.53, 5.04], "Y71": [4.81, 10.2, 6.58], "Y72": [10.77, 3.45, 7.81], "Y73": [10.59, 9.27, 4.7], "Y74": [9.08, 3.98, 2.0], "Y75": [9.42, 5.37, 5.15], "Y76": [1.3, 9.39, 7.14], "Y77": [3.5, 6.97, 0.63], "Y78": [10.61, 0.78, 5.13], "Y79": [6.14, 5.49, 2.93], "Y80": [0.55, 7.94, 10.06], "Y81": [7.42, 4.87, 7.98], "Y82": [0.34, 3.37, 10.84], "Y83": [11.73, 9.68, 1.36], "Y84": [3.05, 3.69, 1.46], "Y85": [4.22, 4.07, 6.13], "Y86": [2.85, 0.4, 1.17], "Y87": [11.43, 11.69, 9.73], "Y88": [4.18, 7.09, 7.9], "Y89": [8.35, 10.78, 11.15], "Y90": [3.31, 4.37, 9.44], "Y91": [0.86, 6.01, 7.26], "Y92": [8.53, 7.68, 1.98], "Y93": [6.23, 4.71, 11.03], "Y94": [2.33, 1.22, 7.0], "Y95": [0.31, 6.13, 2.0], "Y96": [6.3, 8.26, 10.08], "Y97": [3.45, 10.3, 9.93], "Y98": [6.14, 1.29, 1.32], "Y99": [5.28, 1.55, 9.31], "Y100": [3.65, 7.23, 4.65], "Y101": [4.55, 1.22, 4.29], "Y102": [9.39, 6.13, 10.63], "Y103": [8.68, 2.21, 10.31], "Y104": [2.3, 10.75, 4.1], "W105": [0.92, 3.1, 4.39]}}, "gap_in_hse06_ev": 5.29, "gap_in_r2scan_ev": 4.3, "levels": [{"charges": "+3/+2", "above_valence_edge_in_hse06_ev": 3.24, "below_conduction_edge_in_hse06_ev": 2.05, "above_valence_edge_in_r2scan_ev": 2.48}, {"charges": "+2/+1", "above_valence_edge_in_hse06_ev": 3.74, "below_conduction_edge_in_hse06_ev": 1.55, "above_valence_edge_in_r2scan_ev": 2.97}, {"charges": "+1/0", "above_valence_edge_in_hse06_ev": 3.2, "below_conduction_edge_in_hse06_ev": 2.09, "above_valence_edge_in_r2scan_ev": 2.4}, {"charges": "0/−1", "above_valence_edge_in_hse06_ev": 4.81, "below_conduction_edge_in_hse06_ev": 0.48, "above_valence_edge_in_r2scan_ev": 3.97}, {"charges": "+2/0", "above_valence_edge_in_hse06_ev": 3.47, "below_conduction_edge_in_hse06_ev": 1.82, "above_valence_edge_in_r2scan_ev": 2.68}], "vertical_levels": [{"from_charge": "+3", "to_charge": "+2", "above_valence_edge_in_hse06_ev": 4.47, "below_conduction_edge_in_hse06_ev": 0.82}, {"from_charge": "+2", "to_charge": "+3", "above_valence_edge_in_hse06_ev": 1.81, "below_conduction_edge_in_hse06_ev": 3.48}, {"from_charge": "+2", "to_charge": "+1", "above_valence_edge_in_hse06_ev": 4.88, "below_conduction_edge_in_hse06_ev": 0.41}, {"from_charge": "+1", "to_charge": "+2", "above_valence_edge_in_hse06_ev": 2.57, "below_conduction_edge_in_hse06_ev": 2.72}, {"from_charge": "0", "to_charge": "+1", "above_valence_edge_in_hse06_ev": 2.83, "below_conduction_edge_in_hse06_ev": 2.46}, {"from_charge": "0", "to_charge": "−1", "above_valence_edge_in_hse06_ev": 5.6, "below_conduction_edge_in_hse06_ev": -0.31, "notes_on_hse06": ["Here it lies within the conduction band."]}, {"from_charge": "−1", "to_charge": "0", "above_valence_edge_in_hse06_ev": 3.71, "below_conduction_edge_in_hse06_ev": 1.58}], "u_by_charge_in_hse06_ev": {"+2": 0.5, "+1": -0.54, "0": 1.61}, "gained_by_the_glass_itself_in_hse06_ev": 0.19, "gained_by_the_glass_itself_in_r2scan_ev": 0.4, "states_in_hse06": [{"charge": "+3", "unpaired_electrons": 0, "lowest_of_the_charges_tried_at_fermi_levels": "below 3.24 eV", "formation_energy_in_r2scan_ev": -1.71, "correction_included_in_hse06_ev": 0.85, "bonds_of_the_added_W": "O at 1.79, O at 1.84, O at 1.85, O at 1.91, O at 1.91 Å", "other_minima": [{"uncorrected_energy_over_this_in_hse06_ev": 0.07, "unpaired_electrons": 0}], "unpaired_electrons_tried_in_either_method": [0], "starts": {"HSE06": 2, "r²SCAN": 10}, "largest_force_ev_per_angstrom": 0.04, "relaxed_positions_of_atoms_that_moved_over_0.15_angstrom": {"O2": [4.45, 6.16, 10.04], "O6": [10.09, 6.94, 3.48], "O8": [3.42, 11.79, 5.46], "O9": [6.29, 10.58, 5.13], "O10": [2.61, 10.98, 8.03], "O11": [0.41, 10.43, 5.3], "O12": [2.17, 4.8, 11.43], "O13": [4.17, 1.64, 2.22], "O14": [1.78, 4.54, 3.15], "O15": [4.1, 10.8, 2.77], "O16": [2.28, 3.02, 5.41], "O17": [5.42, 2.3, 5.5], "O18": [9.7, 9.73, 2.83], "O21": [11.38, 7.91, 6.44], "O23": [10.6, 5.19, 0.76], "O24": [4.36, 7.5, 2.62], "O26": [9.94, 2.59, 0.71], "O28": [8.45, 0.71, 5.87], "O31": [-0.44, 1.82, 9.58], "O32": [1.08, 8.43, 3.23], "O37": [0.54, 1.79, 3.92], "O39": [7.3, 8.83, 0.42], "O40": [5.35, 5.09, 7.62], "O41": [10.68, 4.23, 3.54], "O42": [9.87, 12.71, 3.54], "O47": [8.91, 9.64, 5.95], "O48": [10.36, 11.4, 0.4], "O50": [6.98, 7.94, 3.31], "O52": [0.21, 1.32, 6.89], "O53": [4.62, 8.86, 11.42], "O56": [1.3, 11.16, 2.18], "O58": [11.51, 4.67, 5.93], "O61": [7.82, 5.88, 1.14], "O63": [7.97, 9.46, 8.96], "Y64": [10.96, 1.1, 1.83], "Y65": [9.55, 8.38, 7.75], "Y67": [8.24, 11.27, 3.79], "Y68": [7.13, 8.38, 5.4], "Y70": [7.48, 2.53, 5.06], "Y71": [4.64, 10.22, 6.69], "Y73": [10.75, 8.85, 4.57], "Y74": [8.94, 4.1, 1.92], "Y77": [3.54, 6.83, 0.59], "Y78": [10.57, 0.69, 5.35], "Y79": [6.09, 5.83, 2.91], "Y84": [3.22, 3.5, 1.45], "Y86": [2.81, 0.26, 1.13], "Y92": [8.69, 7.93, 1.93], "Y101": [4.82, 0.62, 4.16], "Y104": [2.28, 10.3, 4.0], "W105": [0.84, 3.5, 4.35]}}, {"charge": "+2", "unpaired_electrons": 1, "carriers": "on or beside the defect", "lowest_of_the_charges_tried_at_fermi_levels": "above 3.24 eV and below 3.47 eV", "formation_energy_in_r2scan_ev": 0.77, "correction_included_in_hse06_ev": 0.39, "bonds_of_the_added_W": "O at 1.81, O at 1.95, O at 1.98, O at 1.99, O at 2.07, O at 2.37 Å", "atoms_with_most_spin": [{"atom": "W105", "spin": 0.72}], "unpaired_electrons_tried_in_either_method": [1], "starts": {"HSE06": 3, "r²SCAN": 14}, "largest_force_ev_per_angstrom": 0.024, "relaxed_positions_of_atoms_that_moved_over_0.15_angstrom": {"O1": [6.58, 1.2, 3.48], "O5": [1.4, 1.93, 0.75], "O6": [10.14, 6.96, 3.49], "O9": [6.54, 10.43, 5.31], "O13": [4.09, 1.71, 2.16], "O14": [1.76, 4.39, 3.12], "O15": [4.1, 10.86, 2.81], "O16": [2.64, 2.76, 5.21], "O18": [9.71, 9.74, 2.9], "O21": [11.42, 7.97, 6.5], "O24": [4.37, 7.54, 2.62], "O25": [1.45, 9.98, 10.85], "O26": [9.95, 2.52, 0.54], "O28": [8.5, 0.67, 5.83], "O32": [1.2, 8.55, 3.39], "O34": [4.85, 5.44, 4.52], "O35": [1.36, 7.33, 0.82], "O37": [0.66, 1.62, 3.67], "O41": [10.69, 4.17, 3.47], "O42": [9.69, 12.92, 3.46], "O47": [9.01, 9.54, 6.04], "O49": [10.16, 8.12, 0.28], "O50": [7.0, 7.92, 3.31], "O52": [0.29, 1.87, 6.26], "O56": [1.28, 11.15, 2.21], "O58": [11.63, 4.77, 5.89], "O61": [7.85, 5.84, 1.14], "O63": [7.94, 9.42, 8.98], "Y64": [10.93, 1.08, 1.77], "Y68": [7.22, 8.27, 5.42], "Y73": [10.79, 8.87, 4.62], "Y74": [8.97, 4.0, 1.88], "Y75": [9.52, 5.34, 5.01], "Y79": [6.11, 5.83, 2.9], "Y83": [11.72, 9.63, 1.53], "Y84": [3.13, 3.53, 1.41], "Y86": [2.77, 0.25, 1.14], "Y92": [8.71, 7.94, 1.93], "Y95": [0.32, 5.8, 2.11], "Y104": [2.29, 10.39, 4.07], "W105": [0.89, 3.25, 4.43]}}, {"charge": "+1", "unpaired_electrons": 2, "carriers": "on or beside the defect", "formation_energy_in_r2scan_ev": 3.74, "correction_included_in_hse06_ev": 0.1, "bonds_of_the_added_W": "O at 1.92, O at 1.99, O at 2.08, O at 2.09, O at 2.15, O at 2.37 Å", "atoms_with_most_spin": [{"atom": "W105", "spin": 1.46}], "unpaired_electrons_tried_in_either_method": [0, 2], "starts": {"HSE06": 2, "r²SCAN": 18}, "largest_force_ev_per_angstrom": 0.041, "relaxed_positions_of_atoms_that_moved_over_0.15_angstrom": {"O1": [6.55, 1.19, 3.51], "O5": [1.42, 1.95, 0.74], "O6": [10.13, 6.98, 3.5], "O9": [6.58, 10.41, 5.37], "O13": [4.1, 1.71, 2.15], "O14": [1.81, 4.42, 3.12], "O15": [4.08, 10.84, 2.79], "O18": [9.71, 9.75, 2.91], "O21": [11.42, 7.99, 6.51], "O24": [4.37, 7.53, 2.62], "O25": [1.44, 9.98, 10.85], "O26": [9.96, 2.53, 0.55], "O28": [8.51, 0.66, 5.84], "O32": [1.2, 8.57, 3.4], "O34": [4.85, 5.45, 4.53], "O35": [1.33, 7.33, 0.83], "O37": [0.65, 1.54, 3.67], "O41": [10.66, 4.2, 3.43], "O42": [9.65, 12.94, 3.46], "O47": [9.01, 9.52, 6.04], "O49": [10.12, 8.16, 0.26], "O50": [6.99, 7.92, 3.32], "O56": [1.28, 11.15, 2.18], "O58": [11.53, 4.82, 5.97], "O61": [7.85, 5.85, 1.14], "O63": [7.93, 9.4, 8.98], "Y64": [10.96, 1.13, 1.83], "Y68": [7.22, 8.25, 5.43], "Y73": [10.79, 8.88, 4.63], "Y74": [8.98, 4.01, 1.89], "Y75": [9.52, 5.33, 5.01], "Y79": [6.11, 5.83, 2.9], "Y83": [11.71, 9.65, 1.53], "Y84": [3.12, 3.53, 1.42], "Y86": [2.78, 0.25, 1.14], "Y92": [8.71, 7.95, 1.94], "Y95": [0.31, 5.76, 2.16], "Y104": [2.28, 10.43, 4.07], "W105": [0.91, 3.27, 4.47]}}, {"charge": "0", "unpaired_electrons": 1, "carriers": "on or beside the defect", "lowest_of_the_charges_tried_at_fermi_levels": "above 3.47 eV and below 4.81 eV", "formation_energy_in_r2scan_ev": 6.14, "bonds_of_the_added_W": "O at 1.81, O at 1.95, O at 1.98, O at 2.04 Å", "atoms_with_most_spin": [{"atom": "W105", "spin": 0.71}, {"atom": "O41", "spin": 0.1, "from_the_added_atom_angstrom": 2.0, "bonds": "W at 1.98, Y at 2.33, Y at 2.37, Y at 2.66 Å"}], "other_minima": [{"uncorrected_energy_over_this_in_hse06_ev": 1.44, "unpaired_electrons": 1, "carriers": "some trapped elsewhere in the film"}], "unpaired_electrons_tried_in_either_method": [1, 3], "starts": {"HSE06": 2, "r²SCAN": 24}, "largest_force_ev_per_angstrom": 0.018, "relaxed_positions_of_atoms_that_moved_over_0.15_angstrom": {"O2": [4.46, 6.17, 10.07], "O3": [4.88, 5.07, 1.38], "O4": [3.62, 2.44, 8.2], "O6": [10.03, 6.98, 3.46], "O8": [3.45, 11.71, 5.49], "O9": [6.34, 10.61, 5.17], "O10": [2.71, 10.85, 8.0], "O11": [0.47, 10.4, 5.23], "O12": [2.21, 4.76, 11.36], "O13": [4.18, 1.75, 2.3], "O14": [2.32, 5.54, 2.68], "O15": [4.16, 10.88, 2.77], "O16": [2.22, 2.86, 5.65], "O17": [5.45, 2.32, 5.53], "O18": [9.72, 9.73, 2.75], "O20": [11.09, 9.81, 8.52], "O21": [11.4, 7.87, 6.36], "O23": [10.63, 5.28, 0.69], "O24": [4.42, 7.55, 2.65], "O25": [1.31, 10.12, 10.61], "O26": [9.98, 2.63, 0.77], "O28": [8.49, 0.72, 5.89], "O31": [-0.52, 1.85, 9.64], "O32": [1.09, 8.38, 3.17], "O33": [2.94, 8.85, 5.54], "O37": [0.7, 1.47, 3.83], "O39": [7.25, 8.88, 0.39], "O40": [5.24, 5.02, 7.66], "O41": [10.84, 4.34, 3.48], "O42": [9.91, 12.63, 3.55], "O44": [4.74, 8.98, 8.69], "O47": [8.96, 9.64, 5.85], "O48": [10.37, 11.48, 0.4], "O49": [10.15, 8.19, 0.21], "O50": [7.0, 7.99, 3.27], "O52": [0.16, 0.87, 7.27], "O53": [4.56, 8.84, 11.47], "O54": [4.55, 3.11, 10.97], "O55": [9.41, 4.32, 9.4], "O56": [1.39, 11.12, 2.08], "O61": [7.85, 5.92, 1.13], "O62": [5.37, 8.03, 6.33], "O63": [7.9, 9.36, 8.79], "Y64": [11.01, 1.11, 1.85], "Y65": [9.56, 8.36, 7.67], "Y67": [8.26, 11.26, 3.8], "Y68": [7.16, 8.38, 5.38], "Y71": [4.67, 10.16, 6.75], "Y72": [10.79, 3.26, 7.84], "Y73": [10.76, 8.87, 4.51], "Y74": [9.04, 4.19, 1.94], "Y77": [3.45, 6.77, 0.7], "Y78": [10.63, 0.7, 5.38], "Y79": [6.1, 5.87, 2.96], "Y80": [0.53, 8.08, 9.99], "Y84": [3.15, 3.66, 1.61], "Y87": [11.31, 11.84, 9.55], "Y89": [8.41, 10.9, 11.25], "Y90": [3.31, 4.23, 9.53], "Y92": [8.69, 7.94, 1.87], "Y94": [2.37, 1.07, 7.01], "Y97": [3.44, 10.15, 9.99], "Y98": [6.21, 1.42, 1.37], "Y100": [3.19, 6.84, 4.33], "Y101": [4.83, 0.62, 4.21], "Y104": [2.34, 10.27, 3.96], "W105": [0.61, 3.11, 4.59]}}, {"charge": "−1", "unpaired_electrons": 0, "carriers": "on or beside the defect", "lowest_of_the_charges_tried_at_fermi_levels": "above 4.81 eV", "formation_energy_in_r2scan_ev": 10.11, "correction_included_in_hse06_ev": 0.04, "bonds_of_the_added_W": "O at 1.81, O at 1.99, O at 2.05, O at 2.05 Å", "other_minima": [{"uncorrected_energy_over_this_in_hse06_ev": 0.13, "unpaired_electrons": 0}], "unpaired_electrons_tried_in_either_method": [0, 2, 4], "starts": {"HSE06": 2, "r²SCAN": 16}, "largest_force_ev_per_angstrom": 0.02, "relaxed_positions_of_atoms_that_moved_over_0.15_angstrom": {"O2": [4.46, 6.21, 10.09], "O3": [4.88, 5.07, 1.38], "O6": [10.01, 7.0, 3.48], "O8": [3.43, 11.71, 5.48], "O9": [6.33, 10.63, 5.17], "O10": [2.72, 10.88, 7.98], "O11": [0.48, 10.4, 5.21], "O13": [4.18, 1.76, 2.28], "O14": [2.33, 5.51, 2.7], "O15": [4.16, 10.89, 2.77], "O16": [2.45, 2.82, 5.39], "O17": [5.52, 2.35, 5.55], "O18": [9.71, 9.73, 2.77], "O20": [11.08, 9.8, 8.54], "O21": [11.39, 7.89, 6.38], "O23": [10.63, 5.29, 0.69], "O24": [4.4, 7.56, 2.65], "O25": [1.31, 10.12, 10.62], "O26": [9.99, 2.64, 0.76], "O28": [8.49, 0.71, 5.89], "O31": [-0.54, 1.86, 9.62], "O32": [1.09, 8.36, 3.18], "O33": [2.92, 8.84, 5.55], "O34": [4.8, 5.37, 4.51], "O37": [0.7, 1.48, 3.8], "O39": [7.23, 8.87, 0.4], "O41": [10.87, 4.4, 3.49], "O42": [9.88, 12.62, 3.53], "O44": [4.73, 9.0, 8.7], "O46": [8.87, 0.19, 9.15], "O47": [8.95, 9.64, 5.88], "O48": [10.35, 11.47, 0.41], "O49": [10.13, 8.23, 0.21], "O50": [6.99, 8.0, 3.27], "O52": [0.08, 0.7, 7.32], "O53": [4.54, 8.87, 11.48], "O55": [9.39, 4.33, 9.43], "O56": [1.38, 11.12, 2.08], "O61": [7.86, 5.93, 1.14], "O62": [5.37, 8.07, 6.35], "O63": [7.9, 9.36, 8.83], "Y64": [11.01, 1.11, 1.86], "Y65": [9.55, 8.35, 7.68], "Y67": [8.24, 11.27, 3.8], "Y68": [7.15, 8.38, 5.39], "Y71": [4.66, 10.2, 6.76], "Y72": [10.8, 3.2, 7.74], "Y73": [10.76, 8.87, 4.53], "Y74": [9.06, 4.19, 1.95], "Y77": [3.43, 6.79, 0.7], "Y78": [10.64, 0.72, 5.36], "Y79": [6.12, 5.88, 2.95], "Y80": [0.52, 8.08, 10.01], "Y84": [3.14, 3.66, 1.58], "Y87": [11.3, 11.84, 9.55], "Y89": [8.4, 10.9, 11.23], "Y92": [8.69, 7.96, 1.88], "Y100": [3.19, 6.84, 4.34], "Y101": [4.8, 0.7, 4.23], "Y104": [2.35, 10.26, 3.97], "W105": [0.61, 3.07, 4.67]}}]}